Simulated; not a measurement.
{"formula": "Y4IrSe2", "space_group": "Cmcm", "property": "relaxed structure and formation energy", "method": {"name": "r²SCAN+rVV10", "program": "dft"}, "notes": ["A learned potential took the relaxation's first steps, and DFT finished it. No distortion of lower symmetry was looked for, except any that an order of spins or orbitals brings, so the crystal may be unstable against one.", "The values with spin–orbit coupling rest on a further run, with no atom moved and the spins started along c. All the others leave it out.", "The hull is built from a list of measured and predicted phases of these elements, in the same method. Most of those were relaxed by a learned potential and then loosely by DFT, which in a few left the potential's cell as it was.", "In our tests the cohesive energies of 22 transition metals missed by 0.4 eV per atom on average, and a compound carries its elements' errors in proportion.", "The states at the Fermi level are averaged over about 0.1 eV.", "A label such as Y1 counts that element's sites, in the structure's order.", "The formation energy is relative to hcp Y (ferromagnetic in r²SCAN+rVV10, unlike the real metal; the moments lower that metal by about 40 meV per Y atom), fcc Ir and trigonal Se.", "Our list of phases has no other structure of this formula, so none was compared."], "caution": "Some of these results are doubtful; see the notes after them.", "values": {"formation_energy_eV_per_atom": -1.433, "energy_above_hull_meV_per_atom": 68, "cohesive_energy_eV_per_atom": 5.77, "band_gap_eV": 0.0, "states_at_fermi_level_per_eV_per_atom": 0.54, "unenhanced_sommerfeld_coefficient_mJ_per_K2_per_mol_of_atoms": 1.27, "density_g_per_cm3": 6.64, "volume_Å3_per_atom": 25.22, "magnetic_order": "ferromagnetic", "kind_of_order_is_decided_in_this_method": false, "net_moment_μB_per_formula_unit": 0.3, "formation_energy_with_spin_orbit_eV_per_atom": -1.428, "band_gap_with_spin_orbit_eV": 0.0, "states_at_fermi_level_with_spin_orbit_per_eV_per_atom": 0.55, "dimensions_of_bonding": 3, "is_polar": false, "nearest_neighbours_Å": {"Y–Ir": 2.77, "Y–Se": 2.82}, "neighbours": {"Y1": "4 Se at 2.82 Å [YSe₄ square, angles 86 to 94°]", "Y2": "2 Ir at 2.77 Å and 2 Se at 2.88 Å", "Y3": "3 Se (1 at 2.86 and 2 at 2.92 Å), 2 Ir at 2.88 Å and 1 Y at 3.33 Å", "Ir": "6 Y (2 at 2.77 and 4 at 2.88 Å) [trigonal prism]", "Se": "6 Y at 2.82 to 2.92 Å [SeY₆ octahedron, angles 82 to 96°]"}, "shortest_distances_of_other_pairs_Å": {"Ir–Ir": 3.84}, "lowest_mixture_of_other_formulas": [{"formula": "Y6IrSe5", "space_group": "C2/m", "share_of_atoms": 0.686, "formation_energy_eV_per_atom": -1.902, "structure_is_from": "Alexandria"}, {"formula": "Y5Ir2", "space_group": "C2/c", "share_of_atoms": 0.3, "formation_energy_eV_per_atom": -0.656, "structure_is_from": "the Materials Project"}, {"formula": "Y", "share_of_atoms": 0.014}], "energy_above_that_mixture_meV_per_atom": 68}, "structure": {"cell": {"a": 3.843, "b": 13.14, "c": 13.985}, "sites": [["Y", "4a", 0, 0, 0], ["Y", "4c", 0, 0.4524, 0.25], ["Y", "8f", 0, 0.2929, 0.6308], ["Ir", "4c", 0, 0.1043, 0.25], ["Se", "8f", 0, 0.3587, 0.0639]], "relaxed_in": "r²SCAN+rVV10", "before_relaxation": {"source": "a calculated one from the Alexandria database", "space_group": "Cmcm", "cell": {"a": 3.862, "b": 13.203, "c": 14.111}, "sites": [["Y", "4a", 0, 0, 0], ["Y", "4c", 0, 0.4531, 0.25], ["Y", "8f", 0, 0.2938, 0.6291], ["Ir", "4c", 0, 0.1061, 0.25], ["Se", "8f", 0, 0.3589, 0.0653]]}}, "notes_on_the_results": {"notes": ["Through its 4 Se, Y1 shares edges with 4 Y, and corners with 12 Y (Y–Se–Y 84 to 178°). Through its 2 Se, Y2 shares corners with 10 Y (Y–Se–Y 90 to 172°). Through its 3 Se, Y3 shares edges with 3 Y, and corners with 9 Y (Y–Se–Y 82 to 178°). That count leaves out Ir.", "The magnetic order is undecided, since the lowest states are too close to rank with confidence. DFT often gives a metal weak moments that the real one lacks, so this one's may not be real."], "on_the_method": {"known_error": "On compounds with a large volume per atom in our tests, it missed measured formation enthalpies by 0.06 eV per atom and volumes by 1.7% on average. Its competing phases and elements may have used any of our builds. Put on one zero, their energies agreed within 0.13 meV per atom in nine of ten, but about one magnetic run in fifty ended in another state."}}, "run_times": {"relaxation_and_ground_state": ["The learned potential PET-MAD, first guess at the structure, which DFT may not use (14 atoms): 11 s on 4 vCPUs (AMD EPYC).", "r²SCAN+rVV10 single point, 2 runs (14 atoms): 31 s (96 k-points, light settings) and 72 s (24 k-points, spin-polarised) on 4 vCPUs (Intel Xeon).", "r²SCAN+rVV10 single point, 10 runs: from 10 s (14 atoms, 96 k-points, spin-polarised, light settings) to 3.2 min (28 atoms, 48 k-points, spin-polarised, light settings) on 16 vCPUs, summing to 7.1 min.", "r²SCAN+rVV10 relaxation, 2 runs (14 atoms, 180 k-points, 5 steps): 14 s and 69 s (spin-polarised) on 16 vCPUs.", "r²SCAN+rVV10 single point with band energies (14 atoms, 324 k-points, bands at 124 k-points, spin-polarised): 48 s on 16 vCPUs (AMD EPYC).", "r²SCAN+rVV10 single point with density of states (14 atoms, 96 k-points, 768-point k-mesh for the density of states, spin-polarised): 78 s on 16 vCPUs (Intel Xeon).", "r²SCAN+rVV10+SOC single point with density of states (14 atoms, 96 k-points, 768-point k-mesh for the density of states): 2.9 min on 16 vCPUs (Intel Xeon).", "Together these used 3.7 vCPU-hours."]}}